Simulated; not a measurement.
{"title": "C₂H₄(g) → C₂H₄*, at two neighbouring rebonded atoms at a step's foot (bare Si and bare Si) on otherwise H-covered Si(001)-2×1 with rebonded SB steps", "sort": "addition to dangling bonds", "process": "epitaxy on Si from the vapour, or its doping, pretreatment or contamination", "equation": "C₂H₄(g) → C₂H₄*", "surface": "H-covered Si(001)-2×1 with rebonded SB steps: a strip of the top layer, three dimers long, that repeats every eight surface spacings. The steps cross its dimer rows, and the lower terrace's first atoms are bonded to their edges. Each dangling bond bears H, except at the reacting site. The site is two neighbouring rebonded atoms at a step's foot (Si and Si), which are bare. What it costs to uncover a site isn't counted. In the equation, * marks a group on the surface.", "molecules": ["ethylene"], "series": [{"series": "addition to dangling bonds, as the face changes (reaction: C₂H₄(g) → C₂H₄*; crystal: Si; cover of the other sites: H)", "what_changes": "the face", "here": "(001)-2×1 with rebonded SB steps, at two neighbouring rebonded atoms at a step's foot (bare Si and bare Si)"}, {"series": "addition to dangling bonds, as the reaction changes (crystal: Si; face: (001)-2×1 with rebonded SB steps; cover of the other sites: H; at two neighbouring rebonded atoms at a step's foot (bare Si and bare Si))", "what_changes": "the reaction", "here": "C₂H₄(g) → C₂H₄*"}, {"series": "addition to dangling bonds, as the cover of the other sites changes (reaction: C₂H₄(g) → C₂H₄*; crystal: Si; face: (001)-2×1 with rebonded SB steps; at two neighbouring rebonded atoms at a step's foot (bare Si and bare Si))", "what_changes": "the cover of the other sites", "here": "H"}, {"series": "addition to dangling bonds, as the site changes (reaction: C₂H₄(g) → C₂H₄*; crystal: Si; face: (001)-2×1 with rebonded SB steps; cover of the other sites: H)", "what_changes": "the site", "here": "at two neighbouring rebonded atoms at a step's foot (bare Si and bare Si)"}], "method": {"slab": "The slab has 7 atomic layers, and was built at the bulk's r²SCAN+rVV10 lattice constants. Its lowest two layers are held, as is the underside's ending of H. The top's reconstruction and cover were chosen, and weren't tested against others. For this record DFT relaxed all but the 128 held atoms of the slab's 294 (Si₂₀₄H₉₀), in a periodic cell of 15.37 by 30.75 Å at 90° (4.73 nm²) that is 25 Å high.", "dft": "Plane-wave PAW DFT in our DFT code, with a cutoff of 510 eV (around which the plane waves fade out), the single k-point (0.25, 0.25), Gaussian smearing of 0.02 eV and a dipole correction. Each gas is one molecule in a box, at the same cutoff. Structures were converged on r²SCAN+rVV10's own forces, to 0.03 eV/Å unless a doubt says otherwise, by our optimiser, in which a learned potential only chooses the next point. Each energy is then a single point with a search for lower electronic states, magnetic ones included. The values in HSE06-D3(BJ), rev-vdW-DF2, RPBE and ωB97M-V are such single points on r²SCAN+rVV10's structures, and not those methods' own minima or saddles. RPBE has no dispersion term, so can put a state that dispersion binds, as it does a large adsorbed molecule, far too high.", "search": "Paths were searched with the potential PET-MAD (PET-MAD-S 1.6, learned from r²SCAN without spin), with D3(BJ) added. From 1 choice of reacting atoms it relaxed 80 poses with the bonds half made, tried to climb from 3 of them to saddles, and drove the bonds from 10 other starts, and found 10 paths, repeats included. One of the lowest paths was then tried in DFT. A lower path, or another reaction altogether, may exist. Any barrier between the gas and the path's start wasn't searched for in DFT.", "zero_point_terms": "They are harmonic, from the vibrations of 13 atoms at and around the reacting bonds, with all the others held. Each is for r²SCAN+rVV10's own states, and needn't suit a method whose value is between others."}, "known_errors": ["This sort of step missed our check against measurements. Against the measured activation energy of acetylene's sticking on Si(001), with zero-point terms added and the lowest of our mechanisms, r²SCAN+rVV10 was 0.50 eV too low (311% of its size). On the same structures the error was 0.48 eV (302%) in HSE06-D3(BJ), 0.41 eV (255%) in rev-vdW-DF2, 0.01 eV (6%) in RPBE. An apparent activation energy of sticking is only a rough measure of the saddle's energy from the gas.", "In 94 random steps of this kind, a second search with two to four times the tries found a path more than 0.1 eV lower, or one with no barrier, in 6, where barriers averaged 1.0 eV. Six slower ones hadn't ended, and neither search can find a mechanism that wasn't among its routes.", "On our structures, mostly of non-metals, VASP's single points repeated 133 of r²SCAN+rVV10's barriers to 0.008 eV on average (1% of their mean size), and 159 reaction energies to 0.012 eV (1%). A finer k-mesh moved such values by under 0.01 eV on average (under 1%), and by 0.17 eV at most.", "Energies are electronic ones, extrapolated to no smearing, with no zero-point, thermal or entropy terms and no spin–orbit coupling. They hold for this slab and coverage, and the slab's size wasn't varied for this case."], "reacting_bonds": {"site_and_mechanism": "one C atom bonds to each site", "bonds_to_form": ["C295–Si23", "C296–Si24"]}, "outcome": "No barrier was found along this path. DFT followed it downhill to the reacted state. It starts 0.15 eV below the reactants apart, with the gas's nearest atom 3.4 Å from one of the surface's.", "values": [{"quantity": "barrier from the path's start to its end", "definition": "No saddle was found, in r²SCAN+rVV10. The other methods didn't test that.", "eV": {"r²SCAN+rVV10": 0.0}}, {"quantity": "reaction energy", "definition": "The energy of the path's end less that of the reactants apart. It's negative where the step releases energy. The product is the minimum in which this path ends, and may not be the lowest.", "eV": {"r²SCAN+rVV10": -2.64, "HSE06-D3(BJ)": -2.71, "rev-vdW-DF2": -2.59, "RPBE": -2.08, "ωB97M-V": -2.93}, "agreement": "The slab's 4 methods with dispersion agree on the sign, and span 0.34 eV, or 13% of r²SCAN+rVV10's value. RPBE, without dispersion, has the same sign as r²SCAN+rVV10.", "zero_point_term_to_add_eV": {"r²SCAN+rVV10": 0.11}}], "states": {"about": "All of these are r²SCAN+rVV10's, unless a key names another method. An atom's number is its place in the cell, and a bonded neighbour is any atom within about 1.3 times the sum of the covalent radii, which at a saddle can be a mere contact. Energies count from the surface before the step, with any arriving gas far away. Stiff vibrations are the harmonic ones above 1300 cm⁻¹, of the atoms around the reacting bonds alone. Bader's charges are left out where their basins were doubtful, and on a slab with covalent bonds between like atoms, where their signs can mislead. Löwdin's are on another scale, and are too positive by the electrons that their orbitals miss, as their mean shows. Atoms' moments are Hirshfeld's. A slab's gap and edges are those of the whole thin slab at its k-points, surface states and underside included, so they aren't the material's own. Those points omit Γ, so they can overstate even the slab's gap, and serve only to compare states. Where a molecule has no bound empty level, its LUMO is a state of its box. The dipole is the whole cell's, and is positive where its positive end is on top.", "in_order": [{"state": "the surface before the step", "is": "a minimum", "bonded_neighbours_Å": {"Si23": "Si55 2.37, Si54 2.38, Si27 2.50", "Si24": "Si55 2.37, Si56 2.38, Si28 2.50"}, "loewdin_charges_e": {"Si23": 0.04, "Si24": 0.04, "mean of all atoms": 0.04}, "moments_muB": {"cell": 0.0, "Si24": -0.59, "Si23": 0.59}, "gap_eV": {"r²SCAN+rVV10": 1.2, "HSE06-D3(BJ)": 1.56}, "band_edges_from_the_vacuum_eV": {"r²SCAN+rVV10": {"highest_filled": -5.09, "lowest_empty": -3.89}, "HSE06-D3(BJ)": {"highest_filled": -5.27, "lowest_empty": -3.71}}, "dipole_e_Å": 0.45}, {"state": "the arriving gas", "is": "a molecule of C₂H₄", "stiff_vibrations_per_cm": [1384, 1472, 1683, 3119, 3139, 3196, 3226], "bonded_neighbours_Å": {"C295": "H297 1.08, H298 1.08, C296 1.32", "C296": "H300 1.08, H299 1.08, C295 1.32"}, "loewdin_charges_e": {"C295": -0.29, "C296": -0.29, "mean of all atoms": 0.04}, "homo_lumo_gap_eV": {"r²SCAN+rVV10": 6.24, "HSE06-D3(BJ)": 7.1}}, {"state": "the path's start", "is": "no minimum, but the point from which DFT's free relaxation began, as the potential's search placed it", "energy_eV": -0.15, "lengths_Å": {"C295–Si23": 3.55, "C296–Si24": 3.6}}, {"state": "the path's end", "is": "a minimum", "energy_eV": -2.64, "lengths_Å": {"C295–Si23": 1.94, "C296–Si24": 1.95}, "stiff_vibrations_per_cm": [1430, 1438, 3004, 3028, 3060, 3079], "bonded_neighbours_Å": {"Si23": "C295 1.94, Si55 2.36, Si54 2.46, Si27 2.51", "Si24": "C296 1.95, Si55 2.36, Si56 2.47, Si28 2.51", "C295": "H298 1.09, H297 1.10, C296 1.57, Si23 1.94", "C296": "H299 1.09, H300 1.09, C295 1.57, Si24 1.95"}, "loewdin_charges_e": {"Si23": 0.33, "Si24": 0.33, "C295": -0.5, "C296": -0.51, "mean of all atoms": 0.04}, "gap_eV": {"r²SCAN+rVV10": 1.42, "HSE06-D3(BJ)": 1.85}, "dipole_e_Å": 0.67}]}, "structures": {"about": "Positions in Å of the reacting groups and the atoms that hold them, with the vacuum along +z. The slab is periodic in its plane, so two bonded atoms may be printed a cell apart. The minima and saddles are r²SCAN+rVV10's.", "the path's start": "Si23 7.70 10.64 13.73; Si24 11.51 10.65 13.70; Si27 7.75 13.14 13.57; Si28 11.47 13.15 13.56; Si54 5.77 9.87 12.56; Si55 9.60 9.82 12.56; Si56 13.45 9.87 12.56; C295 8.88 10.23 17.05; C296 10.08 10.81 17.00; H297 8.78 9.15 16.99; H298 7.98 10.80 17.27; H299 10.19 11.89 17.01; H300 10.99 10.23 17.03", "the path's end": "Si23 7.93 10.62 13.74; Si24 11.27 10.64 13.75; Si27 7.78 13.12 13.57; Si28 11.44 13.13 13.54; Si54 5.84 9.86 12.67; Si55 9.61 9.88 12.26; Si56 13.36 9.87 12.69; C295 8.82 9.90 15.30; C296 10.35 10.20 15.41; H297 8.68 8.82 15.21; H298 8.33 10.20 16.23; H299 10.51 11.05 16.07; H300 10.84 9.35 15.89"}, "run_times": ["relaxations with the learned potential PET-MAD and D3(BJ) (294 atoms): 71 s on 8 vCPUs (AMD EPYC).", "r²SCAN+rVV10 relaxation in our DFT code, with the learned potential PET-MAD choosing the steps, 5 runs (294 atoms): 147 to 1,146 s each on 16 vCPUs (AMD EPYC, Intel Xeon).", "a run of our DFT code that needed more memory, 10 runs (294 to 300 atoms): 165 to 1,303 s each on 16 vCPUs (AMD EPYC, Intel Xeon).", "r²SCAN+rVV10 single point in our DFT code, with a search for lower electronic states, 7 runs (294 to 300 atoms): 301 to 699 s each on 32 vCPUs (AMD EPYC).", "search for the step's paths with the learned potential PET-MAD and D3(BJ) (300 atoms): 478 s on 16 vCPUs (Intel Xeon).", "r²SCAN+rVV10 relaxation of a molecule in our DFT code, with the learned potential PET-MAD choosing the steps (6 atoms): 15 s on 8 vCPUs (AMD EPYC).", "r²SCAN+rVV10 single point of a molecule in our DFT code, with a search for lower electronic states (6 atoms): 28 s on 8 vCPUs (AMD EPYC).", "r²SCAN+rVV10 search for saddles and their ends in our DFT code, with the learned potential PET-MAD choosing the steps (300 atoms): 1,104 s on 32 vCPUs (AMD EPYC).", "rev-vdW-DF2 single point of a molecule in our DFT code, with a search for lower electronic states (6 atoms): 9 s on 8 vCPUs (AMD EPYC).", "RPBE single point of a molecule in our DFT code, with a search for lower electronic states (6 atoms): 5 s on 8 vCPUs (AMD EPYC).", "HSE06-D3(BJ) single point of a molecule in our DFT code, with a search for lower electronic states (6 atoms): 13 s on 8 vCPUs (AMD EPYC).", "ωB97M-V single point of a molecule in our DFT code, with a search for lower electronic states (6 atoms): 30 s on 8 vCPUs (AMD EPYC).", "rev-vdW-DF2 single point in our DFT code, with a search for lower electronic states, 2 runs (294 to 300 atoms): 193 to 237 s each on 32 vCPUs (AMD EPYC, Intel Xeon).", "RPBE single point in our DFT code, with a search for lower electronic states, 2 runs (294 to 300 atoms): 276 to 296 s each on 16 vCPUs (AMD EPYC).", "HSE06-D3(BJ) single point in our DFT code, with a search for lower electronic states, 2 runs (294 to 300 atoms): 47 to 52 s each on one H200.", "ωB97M-V single point in our DFT code, with a search for lower electronic states, 2 runs (294 to 300 atoms): 208 to 289 s each on one H200.", "r²SCAN+rVV10 force constants by finite differences in our DFT code, 2 runs (294 to 300 atoms): 4,461 to 4,567 s each on 16 vCPUs (AMD EPYC, Intel Xeon).", "r²SCAN+rVV10 force constants by finite differences in our DFT code (6 atoms): 66 s on 8 vCPUs (AMD EPYC)."]}